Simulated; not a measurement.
{"formula": "Ba2AuIn2", "space_group": "C2/m", "property": "orbital make-up of the electronic states", "method": {"name": "r²SCAN, with Löwdin's projections of the states", "program": "our DFT code", "known_error": "In our tests on 61 crystals, our DFT code and VASP agreed within 0.05 eV on a centre and 1 point on a share nine times in ten, but another choice of orbitals often changes a share by 10 to 60% of itself, and typically moves a centre by 0.1 eV, or by 0.3 for an early metal's d and 0.7 for a metal's p."}, "notes": ["Our DFT code projects the states on free atoms' orbitals, made orthogonal by Löwdin's method, and our own script averages over energy, so counts and shares are approximate.", "A shell's centre is the mean energy of the middle 80% of its filled states, over all its element's atoms, and its marks are the means around their 10% and 90% points. Its count includes its share of the bonds, so a formally empty shell has one too.", "Energies are from the Fermi level, and states are counted down to −12 eV, or −17 for Ba 5p, In 5s and In 5p. A shell may have gaps between its marks, so its centre is a mean and needn't be a level. Weight in a distant band can pull a mark far out, and the centre too.", "Densities of states are of both spins, and are converged to about 5%, except beside narrow peaks and in dips. Those at the Fermi level are averaged over about 0.1 eV, so beside a steep edge they take in its tail.", "The rest of the states lies in shells that aren't named, such as most elements' outer s, or in no orbital, as between the atoms. Most metals' empty p shells aren't projected on, so their neighbours' counts and shares take in part of that weight.", "The empty d shell of Ba is projected on for the shares, and not for the counts.", "The d shell of Ba is wide enough to take in part of the neighbours' states, so its weight at the Fermi level can be too high.", "These states are calculated without spin–orbit coupling, which would split Au 5d, Ba 5p and In 5p."], "values": {"filled_shells": {"Ba 5p": {"electrons_per_atom": 6.0, "centre_eV": -14.12, "lower_mark_eV": -14.5, "upper_mark_eV": -13.9}, "Au 5d": {"electrons_per_atom": 9.7, "centre_eV": -4.57, "lower_mark_eV": -5.3, "upper_mark_eV": -4.0}, "In 5s": {"electrons_per_atom": 1.5, "centre_eV": -5.07, "lower_mark_eV": -7.2, "upper_mark_eV": -2.1}, "In 5p": {"electrons_per_atom": 2.7, "centre_eV": -1.64, "lower_mark_eV": -6.4, "upper_mark_eV": -0.2}}, "states_at_the_fermi_level_per_eV_per_atom": 0.75, "mean_states_per_eV_per_atom_in_ranges_from_the_fermi_level": {"−1.5 to 0 eV": 0.63, "−0.3 to 0 eV": 0.8, "0 to 0.3 eV": 0.67, "0 to 1.5 eV": 0.71}, "shares_at_the_fermi_level_percent": {"In 5p": 51, "Ba 5d": 35, "Au 5d": 3, "In 5s": 2, "the rest": 9}, "states_at_the_fermi_level_per_eV_per_atom_of_its_element": {"Ba 5d": 0.66, "Au 5d": 0.11, "In 5s": 0.036, "In 5p": 0.97}}, "structure": {"cell": {"a": 12.747, "b": 4.628, "c": 12.591, "beta": 112.73}, "sites": [["Ba", "4i", 0.0163, 0, 0.1615], ["Ba", "4i", 0.1891, 0, 0.6189], ["Au", "4i", 0.3201, 0, 0.1795], ["In", "4i", 0.3025, 0, 0.943], ["In", "4i", 0.4749, 0, 0.6122]], "relaxed_in": "r²SCAN", "starting_structure": "a calculated one from the Alexandria database"}, "ground_state": {"method": "r²SCAN", "program": "our DFT code", "energy_above_hull_meV_per_atom": 86, "magnetic_order": "none"}, "notes_on_the_results": {"notes": ["Within 1.5 eV of the Fermi level the density of states, per eV and atom and averaged over about 0.1 eV, is highest (0.98) at +1.10 eV. Within 1.5 eV of the Fermi level it is lowest (0.33) at −1.30 eV."]}, "run_times": {"this_property": ["Our DFT code, r²SCAN single point with density of states, 2 runs (10 atoms, 9×9×9 k-mesh, 16×16×16 k-mesh for the density of states): 3.9 to 5.5 min each on 16 vCPUs.", "Of these, the runs added for the analysis of the shells (methods run: r²SCAN) used 88 vCPU-minutes.", "Of these, the runs added for the analysis of the Fermi level (methods run: r²SCAN) used 63 vCPU-minutes.", "A calculation may also rest on runs that weren't added for it."]}}